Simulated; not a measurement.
{"formula": "Ba2SiO4", "space_group": "Pnma", "property": "electronic permittivity and Born charges", "method": {"name": "HSE06 perturbation theory, with the ions held, on the structure from r²SCAN", "program": "dft", "known_error": "In our tests of HSE06 on 19 crystals without moments, the electronic permittivity was typically 2% from the measured one, and at worst 35% too low."}, "notes": ["The indices and the reflectance, at normal incidence, hold well below the gap and above the vibrations, and the polarisability is by Clausius and Mossotti's relation. A single permittivity is a mean over directions, and the single index and the reflectance follow from the mean electronic permittivity. The principal indices are listed lowest first, and the birefringence is their spread.", "Tensors have x along a and y in the plane of a and b, and a Born tensor is that of the atom at its site's listed position, with a row for each direction of the field. An element's sites are numbered in the structure's order.", "The structure's stability wasn't tested in HSE06.", "The remaining notes are on the crystal's structure and ground state.", "The gap in r²SCAN is typically 20 to 30% too narrow, by our tests."], "values": {"electronic_permittivity": 3.22, "refractive_index": 1.79, "principal_refractive_indices": [1.783, 1.784, 1.813], "birefringence": 0.029, "reflectance_below_the_gap": 0.081, "electronic_polarisability_Å3_per_formula_unit": 11.4, "electronic_permittivity_tensor": [[3.29, 0, 0], [0, 3.18, 0], [0, 0, 3.18]], "born_charges_e": [{"site": "Ba1", "mean": 2.73, "tensor": [[2.83, 0, -0.05], [0, 2.56, 0], [-0.08, 0, 2.79]]}, {"site": "Ba2", "mean": 2.75, "tensor": [[2.96, 0, -0.02], [0, 2.71, 0], [0.02, 0, 2.57]]}, {"site": "Si", "mean": 2.87, "tensor": [[2.95, 0, 0.01], [0, 2.96, 0], [0.01, 0, 2.7]]}, {"site": "O1", "mean": -2.11, "tensor": [[-1.97, 0, -0.2], [0, -1.88, 0], [-0.18, 0, -2.48]]}, {"site": "O2", "mean": -2.05, "tensor": [[-2.81, 0, 0.04], [0, -1.65, 0], [0.03, 0, -1.7]]}, {"site": "O3", "mean": -2.09, "tensor": [[-1.98, -0.19, 0.13], [-0.21, -2.35, 0.34], [0.12, 0.35, -1.94]]}]}, "measured": ["Measured: refractive index 1.81 (at 589 nm, least principal value, immersion).", "Measured: refractive index 1.83 (at 589 nm, greatest principal value)."], "structure": {"cell": {"a": 7.521, "b": 5.802, "c": 10.257}, "sites": [["Ba", "4c", 0.0086, 0.25, 0.1943], ["Ba", "4c", 0.339, 0.25, 0.9155], ["Si", "4c", 0.272, 0.25, 0.5794], ["O", "4c", 0.1941, 0.25, 0.4291], ["O", "4c", 0.4885, 0.25, 0.584], ["O", "8d", 0.1928, 0.0189, 0.6498]], "relaxed_in": "r²SCAN", "starting_structure": "a guess, made by putting other elements into another crystal's structure, and relaxing or resizing it with learned potentials"}, "ground_state": {"method": "r²SCAN", "program": "dft", "energy_above_hull_meV_per_atom": 0, "magnetic_order": "none"}, "notes_on_the_results": {"notes": ["The remaining notes are on the crystal's structure and ground state.", "The crystal's relaxation began in space group P2_1/c with 28 atoms in the primitive cell, and ended within 0.03 Å of the higher symmetry of space group Pnma."]}, "run_times": {"this_property": ["HSE06 single point (28 atoms, 8 k-points): 21 s on 16 vCPUs (AMD EPYC).", "HSE06 DFPT permittivity and Born charges with their ground state (28 atoms, 8 k-points): 8.2 min on 16 vCPUs (AMD EPYC).", "Together these used 2.3 vCPU-hours."]}}